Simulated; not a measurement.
{"series": "Guests on N's site in BN (P6_3/mmc)", "what_changes": "the guest", "about": "These values are gathered from the members' own records, and the series may have further members that aren't given here. A pair of members is compared in the methods that have both. The methods disagree on it if two put it in opposite orders, each by more than any stated margin, and it's otherwise too close to tell if one is within that margin. Signs are counted likewise. A percentage is null where the mean size is within the margin. Agreement between methods doesn't show that they're right.", "quantities": [{"quantity": "the donor level, at which it stops being positive, in eV below the conduction-band bottom", "methods_and_checks": ["Each member is one guest atom in a supercell at one k-point, corrected for the cell's size, and usually by a larger cell in r²SCAN, which in narrow gaps has four. With VASP its structures were searched for in PBEsol and relaxed in r²SCAN, with rVV10 where that is named. The hybrids HSE06 and DD-RSH-CAM, in our DFT code, start mainly from those and from each other's, and r²SCAN's levels are set against HSE06's band edges, so the three aren't independent. Spin–orbit coupling is left out. Where an element has several sites, members may be on different ones. A value that isn't settled is left out, and the members' own records have further doubts. On 104 measured levels r²SCAN was 14% of the gap off on average, which passed our mark. It missed on 3d metals on a site and in Ge. On 105 measured levels HSE06 was 13% of the gap off on average, which passed our mark. It missed on 3d metals on a site, on interstitials and in Ge. On 98 measured levels DD-RSH-CAM was 16% of the gap off on average, which passed our mark. It missed on 3d metals on a site, on interstitials, in Ge, on single acceptors, on interstitial hydrogen and on 3d metals. The tests of the method as it's run here weren't blind: the calculation, and our rules for which values count, were refined after results on those cases had been seen, though nothing was fitted to them. In earlier blind tests against measurement, all three passed our mark on hydrogen and missed it on single donors, and r²SCAN passed it on 3d metals and missed it on single acceptors. A level in the gap is never negative, so the tally of signs says nothing here."], "members": [{"member": "H", "note": "It is (+2/0) in each method.", "r²SCAN+rVV10": 4.11, "HSE06": 4.1, "DD-RSH-CAM": 4.64}, {"member": "C", "note": "None is counted, though there may be one, in r²SCAN+rVV10.", "HSE06": 5.4, "DD-RSH-CAM": 6.11}, {"member": "O", "note": "It is (+1/−1) in HSE06. It rests on a trapped carrier's orbital in r²SCAN+rVV10.", "r²SCAN+rVV10": 1.27, "HSE06": 0.78, "DD-RSH-CAM": 1.2}, {"member": "F", "note": "It is (+2/0) in each method.", "r²SCAN+rVV10": 3.86, "HSE06": 3.83, "DD-RSH-CAM": 4.32}, {"member": "Si", "note": "It isn't settled in r²SCAN+rVV10.", "HSE06": 3.41, "DD-RSH-CAM": 4.04}, {"member": "P", "note": "It rests on a trapped carrier's orbital in r²SCAN+rVV10.", "r²SCAN+rVV10": 4.81, "HSE06": 5.02, "DD-RSH-CAM": 5.61}, {"member": "S", "r²SCAN+rVV10": 1.62, "HSE06": 1.52, "DD-RSH-CAM": 1.88}, {"member": "Cl", "r²SCAN+rVV10": 3.4, "HSE06": 3.32, "DD-RSH-CAM": 3.63}, {"member": "As", "note": "It rests on a trapped carrier's orbital in r²SCAN+rVV10.", "r²SCAN+rVV10": 4.71, "HSE06": 4.91, "DD-RSH-CAM": 5.47}, {"member": "Se", "r²SCAN+rVV10": 1.74, "HSE06": 1.63, "DD-RSH-CAM": 2.0}, {"member": "Br", "r²SCAN+rVV10": 3.36, "HSE06": 3.19, "DD-RSH-CAM": 3.5}], "agreement": {"margin": 0.05, "all methods": {"on_each_member's_sign": {"agree": 11, "disagree": 0}, "on_each_pair's_order": {"agree": 54, "disagree": 0, "too_close_to_tell": 1}}, "DD-RSH-CAM against HSE06": {"on_each_member's_sign": {"agree": 11, "disagree": 0}, "on_each_pair's_order": {"agree": 55, "disagree": 0}, "mean_difference": 0.481, "mean_absolute_difference_as_percent_of_the_mean_size": 14.3, "mean_absolute_difference_in_changes_between_members_as_percent_of_their_mean_size": 9.1}, "r²SCAN+rVV10 against HSE06": {"on_each_member's_sign": {"agree": 9, "disagree": 0}, "on_each_pair's_order": {"agree": 35, "disagree": 0, "too_close_to_tell": 1}, "mean_difference": 0.0644, "mean_absolute_difference_as_percent_of_the_mean_size": 4.9, "mean_absolute_difference_in_changes_between_members_as_percent_of_their_mean_size": 12.8}}}, {"quantity": "the acceptor level, at which it turns negative, in eV above the valence-band top", "methods_and_checks": ["Each member is one guest atom in a supercell at one k-point, corrected for the cell's size, and usually by a larger cell in r²SCAN, which in narrow gaps has four. With VASP its structures were searched for in PBEsol and relaxed in r²SCAN, with rVV10 where that is named. The hybrids HSE06 and DD-RSH-CAM, in our DFT code, start mainly from those and from each other's, and r²SCAN's levels are set against HSE06's band edges, so the three aren't independent. Spin–orbit coupling is left out. Where an element has several sites, members may be on different ones. A value that isn't settled is left out, and the members' own records have further doubts. On 104 measured levels r²SCAN was 14% of the gap off on average, which passed our mark. It missed on 3d metals on a site and in Ge. On 105 measured levels HSE06 was 13% of the gap off on average, which passed our mark. It missed on 3d metals on a site, on interstitials and in Ge. On 98 measured levels DD-RSH-CAM was 16% of the gap off on average, which passed our mark. It missed on 3d metals on a site, on interstitials, in Ge, on single acceptors, on interstitial hydrogen and on 3d metals. The tests of the method as it's run here weren't blind: the calculation, and our rules for which values count, were refined after results on those cases had been seen, though nothing was fitted to them. In earlier blind tests against measurement, all three passed our mark on hydrogen and missed it on single donors, and r²SCAN passed it on 3d metals and missed it on single acceptors. A level in the gap is never negative, so the tally of signs says nothing here."], "members": [{"member": "H", "r²SCAN+rVV10": 4.91, "HSE06": 4.99, "DD-RSH-CAM": 5.8}, {"member": "C", "r²SCAN+rVV10": 2.56, "HSE06": 2.48, "DD-RSH-CAM": 3.24}, {"member": "O", "note": "It is (+1/−1) in HSE06. It isn't settled in r²SCAN+rVV10.", "HSE06": 4.73, "DD-RSH-CAM": 5.65}, {"member": "F", "r²SCAN+rVV10": 4.91, "HSE06": 5.0, "DD-RSH-CAM": 5.84}, {"member": "Si", "note": "It rests on a trapped carrier's orbital in r²SCAN+rVV10.", "r²SCAN+rVV10": 3.03, "HSE06": 2.95, "DD-RSH-CAM": 3.7}, {"member": "P", "r²SCAN+rVV10": 4.88, "HSE06": 4.91, "DD-RSH-CAM": 5.76}, {"member": "S", "r²SCAN+rVV10": 4.4, "HSE06": 4.4, "DD-RSH-CAM": 5.25}, {"member": "Cl", "note": "It is (0/−2) in each method.", "r²SCAN+rVV10": 4.94, "HSE06": 4.98, "DD-RSH-CAM": 5.8}, {"member": "As", "r²SCAN+rVV10": 4.94, "HSE06": 4.98, "DD-RSH-CAM": 5.81}, {"member": "Se", "r²SCAN+rVV10": 4.29, "HSE06": 4.34, "DD-RSH-CAM": 5.2}, {"member": "Br", "note": "It is (0/−2) in each method.", "r²SCAN+rVV10": 4.83, "HSE06": 4.87, "DD-RSH-CAM": 5.67}], "agreement": {"margin": 0.05, "all methods": {"on_each_member's_sign": {"agree": 11, "disagree": 0}, "on_each_pair's_order": {"agree": 42, "disagree": 0, "too_close_to_tell": 13}}, "DD-RSH-CAM against HSE06": {"on_each_member's_sign": {"agree": 11, "disagree": 0}, "on_each_pair's_order": {"agree": 43, "disagree": 0, "too_close_to_tell": 12}, "mean_difference": 0.826, "mean_absolute_difference_as_percent_of_the_mean_size": 18.7, "mean_absolute_difference_in_changes_between_members_as_percent_of_their_mean_size": 6.2}, "r²SCAN+rVV10 against HSE06": {"on_each_member's_sign": {"agree": 10, "disagree": 0}, "on_each_pair's_order": {"agree": 36, "disagree": 0, "too_close_to_tell": 9}, "mean_difference": -0.021, "mean_absolute_difference_as_percent_of_the_mean_size": 1.2, "mean_absolute_difference_in_changes_between_members_as_percent_of_their_mean_size": 7.0}}}, {"quantity": "formation energy from the elements at 0 K, with the Fermi level in mid-gap, in eV", "methods_and_checks": ["The guest comes from its element at 0 K, and any atom that it replaces returns to its own, so no compound limits their chemical potentials. The Fermi level is in the middle of HSE06's gap, and each method has its own lowest charge there. The elements have r²SCAN's structures and magnetic orders in each method, but for weak moments and moves worth under 0.05 eV, and any change that r²SCAN found in a larger supercell is added in each. Unless it's noted otherwise, the r²SCAN and rev-vdW-DF2 values are VASP's, shifted by our DFT code's difference from it on single points in r²SCAN. The HSE06 value comes from the same code and supercells as its levels, with no dispersion forces. The rev-vdW-DF2 value comes from single points in VASP on r²SCAN's structures and spins, at each charge within 0.5 eV of the lowest in r²SCAN. HSE06's and rev-vdW-DF2's formation energies haven't been checked against measurements."], "members": [{"member": "H", "r²SCAN+rVV10": 6.77, "HSE06": 6.76, "rev-vdW-DF2": 6.4}, {"member": "C", "r²SCAN+rVV10": 4.22, "HSE06": 4.09, "rev-vdW-DF2": 4.0}, {"member": "O", "r²SCAN+rVV10": -0.34, "HSE06": -0.3, "rev-vdW-DF2": -0.31}, {"member": "F", "r²SCAN+rVV10": 3.16, "HSE06": 3.36, "rev-vdW-DF2": 2.99}, {"member": "Si", "r²SCAN+rVV10": 9.19, "HSE06": 9.27}, {"member": "P", "r²SCAN+rVV10": 5.46, "HSE06": 5.38, "rev-vdW-DF2": 5.33}, {"member": "S", "r²SCAN+rVV10": 4.79, "HSE06": 4.75, "rev-vdW-DF2": 4.76}, {"member": "Cl", "r²SCAN+rVV10": 7.15, "HSE06": 7.61, "rev-vdW-DF2": 6.71}, {"member": "As", "r²SCAN+rVV10": 6.77, "HSE06": 6.79, "rev-vdW-DF2": 6.67}, {"member": "Se", "r²SCAN+rVV10": 6.36, "HSE06": 6.34, "rev-vdW-DF2": 6.36}, {"member": "Br", "r²SCAN+rVV10": 8.65, "HSE06": 8.96, "rev-vdW-DF2": 8.1}], "agreement": {"margin": 0.1, "all methods": {"on_each_member's_sign": {"agree": 11, "disagree": 0}, "on_each_pair's_order": {"agree": 52, "disagree": 0, "too_close_to_tell": 3}}, "HSE06 against r²SCAN+rVV10": {"on_each_member's_sign": {"agree": 11, "disagree": 0}, "on_each_pair's_order": {"agree": 54, "disagree": 0, "too_close_to_tell": 1}, "mean_difference": 0.0755, "mean_absolute_difference_as_percent_of_the_mean_size": 2.2, "mean_absolute_difference_in_changes_between_members_as_percent_of_their_mean_size": 6.5}, "rev-vdW-DF2 against r²SCAN+rVV10": {"on_each_member's_sign": {"agree": 10, "disagree": 0}, "on_each_pair's_order": {"agree": 42, "disagree": 0, "too_close_to_tell": 3}, "mean_difference": -0.198, "mean_absolute_difference_as_percent_of_the_mean_size": 3.8, "mean_absolute_difference_in_changes_between_members_as_percent_of_their_mean_size": 8.1}}}, {"quantity": "its charge with the Fermi level in mid-gap", "methods_and_checks": ["Each member is one guest atom in a supercell at one k-point, corrected for the cell's size, and usually by a larger cell in r²SCAN, which in narrow gaps has four. With VASP its structures were searched for in PBEsol and relaxed in r²SCAN, with rVV10 where that is named. The hybrids HSE06 and DD-RSH-CAM, in our DFT code, start mainly from those and from each other's, and r²SCAN's levels are set against HSE06's band edges, so the three aren't independent. Spin–orbit coupling is left out. Where an element has several sites, members may be on different ones. A value that isn't settled is left out, and the members' own records have further doubts. On 104 measured levels r²SCAN was 14% of the gap off on average, which passed our mark. It missed on 3d metals on a site and in Ge. On 105 measured levels HSE06 was 13% of the gap off on average, which passed our mark. It missed on 3d metals on a site, on interstitials and in Ge. On 98 measured levels DD-RSH-CAM was 16% of the gap off on average, which passed our mark. It missed on 3d metals on a site, on interstitials, in Ge, on single acceptors, on interstitial hydrogen and on 3d metals. The tests of the method as it's run here weren't blind: the calculation, and our rules for which values count, were refined after results on those cases had been seen, though nothing was fitted to them. In earlier blind tests against measurement, all three passed our mark on hydrogen and missed it on single donors, and r²SCAN passed it on 3d metals and missed it on single acceptors. In the tallies, a charge of 0 or two equal charges count as too close to tell."], "members": [{"member": "H", "r²SCAN+rVV10": 0.0, "HSE06": 0.0, "DD-RSH-CAM": 0.0}, {"member": "C", "r²SCAN+rVV10": -1.0, "HSE06": -1.0, "DD-RSH-CAM": -1.0}, {"member": "O", "r²SCAN+rVV10": 1.0, "HSE06": 1.0, "DD-RSH-CAM": 1.0}, {"member": "F", "r²SCAN+rVV10": 0.0, "HSE06": 0.0, "DD-RSH-CAM": 0.0}, {"member": "Si", "r²SCAN+rVV10": 0.0, "HSE06": 0.0, "DD-RSH-CAM": 0.0}, {"member": "P", "r²SCAN+rVV10": 0.0, "HSE06": 0.0, "DD-RSH-CAM": 0.0}, {"member": "S", "r²SCAN+rVV10": 1.0, "HSE06": 1.0, "DD-RSH-CAM": 1.0}, {"member": "Cl", "r²SCAN+rVV10": 0.0, "HSE06": 0.0, "DD-RSH-CAM": 0.0}, {"member": "As", "r²SCAN+rVV10": 0.0, "HSE06": 0.0, "DD-RSH-CAM": 0.0}, {"member": "Se", "r²SCAN+rVV10": 1.0, "HSE06": 1.0, "DD-RSH-CAM": 1.0}, {"member": "Br", "r²SCAN+rVV10": 0.0, "HSE06": 0.0, "DD-RSH-CAM": 0.0}], "agreement": {"all methods": {"on_each_member's_sign": {"agree": 4, "disagree": 0, "too_close_to_tell": 7}, "on_each_pair's_order": {"agree": 31, "disagree": 0, "too_close_to_tell": 24}}, "HSE06 against r²SCAN+rVV10": {"on_each_member's_sign": {"agree": 4, "disagree": 0, "too_close_to_tell": 7}, "on_each_pair's_order": {"agree": 31, "disagree": 0, "too_close_to_tell": 24}, "mean_difference": 0.0, "mean_absolute_difference_as_percent_of_the_mean_size": 0.0, "mean_absolute_difference_in_changes_between_members_as_percent_of_their_mean_size": 0.0}, "DD-RSH-CAM against r²SCAN+rVV10": {"on_each_member's_sign": {"agree": 4, "disagree": 0, "too_close_to_tell": 7}, "on_each_pair's_order": {"agree": 31, "disagree": 0, "too_close_to_tell": 24}, "mean_difference": 0.0, "mean_absolute_difference_as_percent_of_the_mean_size": 0.0, "mean_absolute_difference_in_changes_between_members_as_percent_of_their_mean_size": 0.0}}}, {"quantity": "the distance from the guest to its nearest atom at that charge, in Å", "methods_and_checks": ["It is VASP's, in the first supercell, after a search in PBEsol, and wasn't checked against measurement. Each functional relaxes from the last one's structure, and stops once it's predicted to gain under 8 meV more (16 in r²SCAN, after its first step), so distances may be a few hundredths of an Å off its own minimum, or still the last one's."], "members": [{"member": "H", "r²SCAN+rVV10": 1.19}, {"member": "C", "r²SCAN+rVV10": 1.46}, {"member": "O", "r²SCAN+rVV10": 1.48}, {"member": "F", "r²SCAN+rVV10": 1.37}, {"member": "Si", "r²SCAN+rVV10": 1.89}, {"member": "P", "r²SCAN+rVV10": 1.81}, {"member": "S", "r²SCAN+rVV10": 1.8}, {"member": "Cl", "r²SCAN+rVV10": 1.83}, {"member": "As", "r²SCAN+rVV10": 1.9}, {"member": "Se", "r²SCAN+rVV10": 1.92}, {"member": "Br", "r²SCAN+rVV10": 2.09}]}]}